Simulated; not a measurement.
{"formula": "MnN", "space_group": "P-1", "property": "magnetic ordering temperature, exchange couplings and magnons", "method": {"name": "r²SCAN linear response, with a classical Monte Carlo", "program": "The DFT code and UppASD 6.0.2"}, "notes": ["These values belong to the calculated collinear order, which may well not be the real one, and another order would have others.", "The spins are turned slightly, with all the electrons free to relax, and the energy is mapped on E = −Σ J e·e over pairs of unit vectors, so a positive J favours parallel spins.", "The model leaves out anisotropy, which can hold a collinear order against a small gain.", "The Curie–Weiss temperature is much rougher than an ordering temperature, and can have the wrong sign where couplings compete.", "A coupling's neighbours are the number of such pairs that an atom of its first site has, on average.", "With the same couplings, quantum spins S would have mean-field and Curie–Weiss temperatures (S + 1)/S times as large as these classical ones.", "An element's sites are numbered as they come in the structure.", "The remaining notes are on the crystal's structure and ground state.", "r²SCAN can choose the wrong magnetic order, or give one to a crystal that really has none."], "caution": "Some of these results are doubtful; see the notes after them.", "values": {"neel_temperature_K": null, "mean_field_temperature_K": null, "curie_weiss_temperature_K": -1180, "model_keeps_the_order": false, "magnon_bandwidth_meV": null, "mean_spins_with_what_they_induce_μB": {"Mn1": 3.43, "Mn2": 3.64}, "chief_couplings": [{"pair": "Mn2–Mn2", "distance_Å": 2.75, "neighbours": 1, "spins": "opposed", "J_meV": -31.0}, {"pair": "Mn2–Mn2", "distance_Å": 2.84, "neighbours": 1, "spins": "parallel", "J_meV": -25.0}, {"pair": "Mn2–Mn2", "distance_Å": 3.09, "neighbours": 1, "spins": "parallel", "J_meV": -23.7}, {"pair": "Mn1–Mn1", "distance_Å": 2.78, "neighbours": 1, "spins": "opposed", "J_meV": -32.1}, {"pair": "Mn1–Mn1", "distance_Å": 2.81, "neighbours": 1, "spins": "parallel", "J_meV": -35.5}, {"pair": "Mn1–Mn1", "distance_Å": 2.84, "neighbours": 1, "spins": "opposed", "J_meV": -82.2}, {"pair": "Mn1–Mn1", "distance_Å": 3.91, "neighbours": 2, "spins": "opposed", "J_meV": -20.7}, {"pair": "Mn1–Mn2", "distance_Å": 2.83, "neighbours": 1, "spins": "opposed", "J_meV": -22.6}, {"pair": "Mn1–Mn2", "distance_Å": 2.88, "neighbours": 3, "spins": "33% opposed", "J_meV": -25.2}, {"pair": "Mn1–Mn2", "distance_Å": 3.21, "neighbours": 1, "spins": "opposed", "J_meV": -34.0}]}, "structure": {"cell": {"a": 3.914, "b": 5.124, "c": 5.234, "alpha": 85.98, "beta": 68.38, "gamma": 68.37}, "sites": [["Mn", "2i", 0.1248, 0.2082, 0.044], ["Mn", "2i", 0.3137, 0.5757, 0.3141], ["N", "2i", 0.1818, 0.4438, 0.691], ["N", "2i", 0.3627, 0.7981, 0.9773]], "relaxed_in": "r²SCAN", "starting_structure": "a calculated one from the Alexandria database"}, "ground_state": {"method": "r²SCAN", "program": "dft", "energy_above_hull_meV_per_atom": 68, "magnetic_order": "antiferromagnetic", "kind_of_order_is_decided_in_this_method": null}, "notes_on_the_results": {"notes": ["In this calculation it is an insulator.", "All of one atom's couplings add up to: Mn1 +188, Mn2 +85.5 meV. In such a sum each counts as positive where it favours this order. The model fades them out between 7 and 14 Å, and each sum is of the faded ones, though the chief couplings are given whole. Couplings that aren't listed change these sums markedly. In the model, parallel spins lie 222 meV per spin above this order, with the structure held.", "Cooled in UppASD, the model ends in a spiral or canted state, 7.6 meV per spin below this order. That gain is 10.0% of the cooled state's energy. In that state the Mn1–Mn2 pairs at 2.88 Å that are parallel in this order have a mean cosine of −0.40, and the Mn1–Mn2 pairs at 2.88 Å that are opposed in this order have a mean cosine of +0.55.", "In a classical Monte Carlo (UppASD) the cooled state orders at 284 K, against 663 K in mean field. Since that state isn't the collinear order that was calculated, neither of its temperatures is given as a value. Couplings from small turns may not hold so far from the calculated order, so they suggest only that turning some spins would lower it.", "The response is on a k-mesh of 160 points, with a smearing of 0.05 eV.", "For Cr, Mn, Fe and Ni, r²SCAN's couplings are usually too strong (judging by Alaei et al., arXiv:2504.15764). Classical spins order too low, which partly hides that in the temperature.", "The remaining notes are on the crystal's structure and ground state.", "Whether the kind of order is decided isn't given, since it didn't pass our checks.", "The crystal's relaxation began in space group I4/m with 8 atoms in the primitive cell, and didn't keep that symmetry.", "The crystal lies 68 meV per atom above another structure of this formula, one from the Materials Project in space group Fm-3m.", "Without a U, the gap in r²SCAN of a compound with moments on an open d shell can be several times too narrow."]}, "run_times": {"this_property": ["r²SCAN single point (16 atoms, 96 k-points, spin-polarised, light settings): 5 s on 16 vCPUs (AMD EPYC).", "r²SCAN single point with exchange couplings (16 atoms, 160 k-points, spin-polarised): 3.1 min on 16 vCPUs (Intel Xeon).", "UppASD, classical Heisenberg Monte Carlo temperature scan with the model's ground state (8 spins and 2,012 couplings per cell, supercells of some thousands of spins): 5.8 min on 2 vCPUs (AMD EPYC).", "Together these used 63 vCPU-minutes."]}}